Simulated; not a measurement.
{"formula": "VMo6", "space_group": "R-3m", "property": "Bader charges", "method": {"name": "r²SCAN, with Bader's analysis of the density", "program": "our DFT code", "known_error": "In our tests on over 100 crystals, our DFT code's and VASP's mean charges of an element differed by 0.01 e in the median, and by about 0.3 e at most, in perchlorates, where our DFT code's match a calculation with all the electrons."}, "notes": ["Sites are numbered by element in the order of the structure's list, and are given only where an element's atoms differ by 0.05 e or more.", "A Bader charge is not an oxidation state: in a salt it's usually smaller, and in an alloy it also counts how the atoms share the space.", "Our own script averages the atoms' charges, and gives any maximum of the density on a bond between two like atoms of a non-metal or metalloid to those atoms.", "Electrons between the atoms, as in an electride, count as an atom's unless the density has a maximum there."], "structure": {"cell": {"a": 4.424, "c": 18.951}, "sites": [["V", "3a", 0, 0, 0], ["Mo", "6c", 0, 0, 0.1425], ["Mo", "6c", 0, 0, 0.2862], ["Mo", "6c", 0, 0, 0.4273]], "relaxed_in": "r²SCAN", "starting_structure": "a calculated one from the Alexandria database"}, "values": {"mean_charges_e": {"V": 0.76, "Mo": -0.13}, "charges_of_unlike_sites_e": {"Mo1": -0.09, "Mo2": -0.21, "Mo3": -0.08}, "mean_basin_volumes_Å3": {"V": 10.8, "Mo": 16.0}}, "ground_state": {"method": "r²SCAN", "program": "our DFT code", "energy_above_hull_meV_per_atom": 2, "magnetic_order": "none"}, "run_times": {"this_property": ["Our DFT code, r²SCAN single point with Bader charges (7 atoms, 864 k-points): 20 s on 4 vCPUs (AMD EPYC)."]}}